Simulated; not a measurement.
{"formula": "SrCa2Ag2Sn2", "space_group": "R-3m", "property": "Bader charges", "method": {"name": "r²SCAN, with Bader's analysis of the density", "program": "our DFT code", "known_error": "In our tests on over 100 crystals, our DFT code's and VASP's mean charges of an element differed by 0.01 e in the median, and by about 0.3 e at most, in perchlorates, where our DFT code's match a calculation with all the electrons."}, "notes": ["A Bader charge is not an oxidation state: in a salt it's usually smaller, and in an alloy it also counts how the atoms share the space.", "Our own script averages the atoms' charges, and gives any maximum of the density on a bond between two like atoms of a non-metal or metalloid to those atoms.", "Electrons between the atoms, as in an electride, count as an atom's unless the density has a maximum there.", "The values leave out spin–orbit coupling."], "structure": {"cell": {"a": 4.923, "c": 28.589}, "sites": [["Sr", "3a", 0, 0, 0], ["Ca", "6c", 0, 0, 0.1284], ["Ag", "6c", 0, 0, 0.4092], ["Sn", "6c", 0, 0, 0.2521]], "relaxed_in": "r²SCAN", "starting_structure": "a calculated one from the Alexandria database"}, "values": {"mean_charges_e": {"Sr": 1.43, "Ca": 1.31, "Ag": -0.7, "Sn": -1.33}, "mean_basin_volumes_Å3": {"Sr": 21.8, "Ca": 16.3, "Ag": 30.5, "Sn": 42.3}}, "ground_state": {"method": "r²SCAN", "program": "our DFT code", "energy_above_hull_meV_per_atom": 30, "magnetic_order": "none"}, "run_times": {"this_property": ["Our DFT code, r²SCAN single point with Bader charges (7 atoms, 500 k-points): 16 s on 4 vCPUs (AMD EPYC)."]}}